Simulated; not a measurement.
{"formula": "BaZnBe2(BO3)2F2", "space_group": "P-3", "property": "lattice thermal conductivity", "of": {"temperature_K": 600}, "method": {"name": "the phonons' Boltzmann equation with three-phonon, four-phonon and isotope scattering, and wave-like tunnelling between branches, on forces from r²SCAN", "program": "The DFT code, phono3py 4.13 and FourPhonon 1.3, with our own scripts for the force constants", "known_error": "In our test of r²SCAN near 300 K on 7 crystals with such strongly damped phonons, it was typically a factor of 1.4 from the measured value, and mostly too low."}, "notes": ["The crystal is taken as perfectly ordered, and any mixing of its elements on one kind of site, as in a solid solution, would usually lower the conductivity, and greatly if their masses differ widely.", "The conductivity is a mean over directions, for the perfect lattice as it is at 0 K, whether or not that survives to this temperature.", "The force constants were fitted to the forces in 100 randomly displaced supercells, with Born charges found by perturbation theory with r²SCAN.", "The strongest bonds set the cubic forces' share, which says little of a loosely held atom.", "The carriers' medians are weighted by the heat that each mode carries, and that of the free path needn't be the product of the other two. These medians follow whichever modes still carry the heat, so more scattering can raise them.", "The carriers' speed along a direction is only its part that way, and the figures that name no direction are of the mean.", "Branches are counted from the lowest at each wavevector.", "The phonons' mesh has 605 wavevectors, and a listed mode's share of the heat is that of all its equivalent wavevectors together. The modes nearest Γ also stand for the longer waves that the mesh misses, so their shares, and those of the lowest frequencies, depend on the mesh.", "Tunnelling between branches is in the conductivity, and is left out of the shares of the heat and of the medians.", "Wavevectors q are in the reciprocal axes of the conventional cell.", "The remaining notes are on the crystal's structure and ground state.", "The gap in r²SCAN is typically 20 to 30% too narrow, by our tests."], "caution": "Some of these results are doubtful; see the notes after them.", "values": {"conductivity_W_per_m_K": 2.8, "conductivity_by_axis_W_per_m_K": {"a": 3.6, "b": 3.6, "c": 1.4}, "isotopically_pure_conductivity_W_per_m_K": 2.9, "conductivity_in_100_nm_grains_W_per_m_K": 2.5, "conductivity_by_axis_within_one_100_nm_grain_W_per_m_K": {"a": 3.2, "b": 3.2, "c": 1.2}, "frequency_below_which_heat_is_carried_in_100_nm_grains_cm-1": {"50%": 120, "90%": 685}, "percent_of_heat_by_the_lowest_three_branches_in_100_nm_grains": 45, "lattice_thermal_diffusivity_mm2_per_s": 0.81, "isochoric_heat_capacity_MJ_per_m3_K": 3.51, "heat_carriers": {"median_free_path_nm": 3.9, "median_speed_km_per_s": 2.9, "median_lifetime_ps": 1.9, "percent_of_heat_capacity_that_carries_half_the_heat": 2.0}, "heat_carriers_along_the_best_direction": {"median_speed_km_per_s": 2.4, "median_lifetime_ps": 1.4, "percent_of_heat_capacity_that_carries_half_the_heat": 1.4}, "heat_carriers_along_the_worst_direction": {"median_speed_km_per_s": 1.8, "median_lifetime_ps": 3.1, "percent_of_heat_capacity_that_carries_half_the_heat": 0.31}, "frequency_below_which_heat_is_carried_cm-1": {"50%": 95, "90%": 632}, "percent_of_heat_by_frequency_cm-1": {"0 to 100": 52, "100 to 200": 17, "200 to 300": 10, "300 to 400": 3, "400 to 500": 2, "500 to 600": 3, "600 to 700": 5, "700 to 800": 5, "over 800": 3}, "percent_of_heat_by_branch": {"1": 12, "2": 22, "3": 19, "4": 3, "5": 4, "6": 4, "7 to 42": 36}, "modes_that_carry_the_most_heat": [{"branch": 2, "at": "q = (1/11, 0, 0)", "equivalent_wavevectors": 6, "frequency_cm-1": 37, "speed_km_per_s": 4.5, "lifetime_ps": 20, "percent_of_heat": 8.4}, {"branch": 3, "at": "q = (1/11, 0, 0)", "equivalent_wavevectors": 6, "frequency_cm-1": 61, "speed_km_per_s": 6.8, "lifetime_ps": 7.2, "percent_of_heat": 7.1}, {"branch": 3, "at": "q = (1/11, 0, 1/5)", "equivalent_wavevectors": 6, "frequency_cm-1": 67, "speed_km_per_s": 5.5, "lifetime_ps": 5.0, "percent_of_heat": 3.2}, {"branch": 2, "at": "q = (0, 1/11, 1/5)", "equivalent_wavevectors": 6, "frequency_cm-1": 40, "speed_km_per_s": 3.6, "lifetime_ps": 9.4, "percent_of_heat": 2.6}, {"branch": 1, "at": "q = (1/11, 0, 0)", "equivalent_wavevectors": 6, "frequency_cm-1": 23, "speed_km_per_s": 3.0, "lifetime_ps": 12, "percent_of_heat": 2.3}, {"branch": 2, "at": "q = (1/11, 0, 1/5)", "equivalent_wavevectors": 6, "frequency_cm-1": 47, "speed_km_per_s": 4.1, "lifetime_ps": 5.2, "percent_of_heat": 1.9}, {"branch": 3, "at": "q = (0, 1/11, 1/5)", "equivalent_wavevectors": 6, "frequency_cm-1": 71, "speed_km_per_s": 5.2, "lifetime_ps": 3.1, "percent_of_heat": 1.8}, {"branch": 3, "at": "q = (0, 0, 1/5)", "equivalent_wavevectors": 2, "frequency_cm-1": 42, "speed_km_per_s": 4.7, "lifetime_ps": 7.6, "percent_of_heat": 1.6}], "heat_capacity_weighted_anharmonic_linewidth_percent_of_frequency": 4.2, "cubic_forces_at_classical_thermal_displacements_percent_of_harmonic": 19, "four_phonon_percent_of_heat_carrying_phonons_scattering": 13, "tunnelling_percent_of_conductivity": 21}, "structure": {"cell": {"a": 4.598, "c": 7.686}, "sites": [["Ba", "1a", 0, 0, 0], ["Zn", "1b", 0, 0, 0.5], ["Be", "2d", "1/3", "2/3", 0.2758], ["B", "2d", "1/3", "2/3", 0.6715], ["O", "6g", 0.0263, 0.375, 0.6719], ["F", "2d", "1/3", "2/3", 0.0652]], "relaxed_in": "r²SCAN", "starting_structure": "a calculated one from the Open Quantum Materials Database"}, "ground_state": {"method": "r²SCAN", "program": "dft", "energy_above_hull_meV_per_atom": 0, "magnetic_order": "none"}, "notes_on_the_results": {"notes": ["The conductivity would be 13% higher without four-phonon scattering, and 1% higher in the relaxation-time approximation.", "Our own correction for the longest sound waves, which phono3py's mesh samples poorly, gives 10% of the conductivity.", "The grains' walls are taken to scatter every phonon. The conductivity in grains includes 0.61 W/(m K) of tunnelling, which was calculated again with the walls' scattering added to the modes' widths. The values by axis within one grain include tunnelling.", "Tunnelling isn't calculated again for the mean values without four-phonon scattering and with one isotope of each element, but is held at 0.61 W/(m K).", "By the fitted force constants, the lowest optical mode at Γ is 100 cm⁻¹, moving the atoms mostly perpendicular to c, with 48% of its kinetic energy on Ba, 24% on Zn and 20% on O; and the lowest mode of the waves that double the cell, at A, is 58 cm⁻¹, moving the atoms mostly perpendicular to c, with 73% of its kinetic energy on Ba and 13% on F. A mode can be low because its atoms are heavy, so these shares needn't show which atom is held most loosely.", "At 600 K its phonons are strongly damped. Heat then also shifts their frequencies, which is left out, and can change the value by a third or more.", "A separate calculation of its harmonic spectrum, by frozen waves, found no imaginary mode at its own wavevectors."]}, "run_times": {"this_property": ["Drawing of randomly displaced supercells: 2 s on 4 vCPUs (AMD EPYC).", "r²SCAN single point, 52 runs: from 5 s to 12 s (both of those: 70 atoms, 6 k-points) on 16 vCPUs (AMD EPYC), summing to 7.0 min.", "r²SCAN single point, 52 runs: from 8 s (42 atoms, 2×2×2 k-mesh) to 20 s (56 atoms, 2×2×2 k-mesh) on 4 vCPUs (AMD EPYC), summing to 11 min.", "r²SCAN DFPT permittivity and Born charges with their ground state (14 atoms, 75 k-points, further k-points of its own for the field's response): 10 s on 16 vCPUs (AMD EPYC).", "phono3py and FourPhonon, phonon Boltzmann transport with three-phonon scattering and randomly sampled four-phonon processes, after a fit of force constants to given forces (14 atoms, 605 three-phonon q-points): 3.5 min on 16 vCPUs (AMD EPYC).", "Together these used 3.6 vCPU-hours."]}}